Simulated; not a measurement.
{"formula": "CaTiMo(PO4)3", "space_group": "R3c", "property": "orbital make-up of the electronic states", "method": {"name": "r²SCAN+U (U = 1.4 eV on Ti and 2.7 eV on Mo), with Löwdin's projections of the states", "program": "our DFT code", "known_error": "In our tests on eleven compounds of Cr to Ni, VASP's U, which acts on other orbitals than our DFT code's, gave the d states 1 to 9 points more of the valence edge, in one made the lowest empty state another band's, and moved the d states' centre up by up to 0.4 eV and the anion's p down by up to 0.6 in the five where those were compared, while another choice of orbitals often changes a share by 10 to 60% of itself."}, "notes": ["Our DFT code projects the states on free atoms' orbitals, made orthogonal by Löwdin's method, and our own script averages over energy, so counts and shares are approximate.", "A shell's centre is the mean energy of the middle 80% of its filled states, over all its element's atoms, and its marks are the means around their 10% and 90% points. Its count includes its share of the bonds, so a formally empty shell has one too.", "What a shell has below the lowest energy that is counted, as in the 2s bands of N, O and F, is left out, so its count can be short.", "Energies are from the valence-band top, and states are counted down to −12 eV. A shell may have gaps between its marks, so its centre is a mean and needn't be a level. Weight in a distant band can pull a mark far out, and the centre too.", "The U lowers the filled states of the shell that it acts on and raises the empty ones, so these figures depend on its size.", "The shares of the highest filled and the lowest empty state are means over any states that are degenerate with them. Those within 0.3 eV can differ, since a flatter band nearby can outweigh that state.", "The rest of the states lies in shells that aren't named, such as most elements' outer s, or in no orbital, as between the atoms. Most metals' empty p shells aren't projected on, so their neighbours' counts and shares take in part of that weight.", "The empty d shell of Ca is projected on for the shares, and not for the counts.", "The d shell of Ca is wide enough to take in part of the neighbours' states, so its weight in the filled states can be too high.", "The remaining notes are on the crystal's structure and ground state.", "The gap in r²SCAN+U may be too narrow, but a U on Mo or W can also open a gap in a crystal that is really a metal.", "r²SCAN+U can choose the wrong magnetic order, or give one to a crystal that really has none."], "structure": {"cell": {"a": 8.699, "c": 21.912}, "sites": [["Ca", "6a", 0, 0, -0.0012], ["Ti", "6a", 0, 0, 0.1483], ["Mo", "6a", 0, 0, 0.3562], ["P", "18b", 0.0093, 0.2969, 0.2509], ["O", "18b", 0.0079, 0.1904, 0.9176], ["O", "18b", 0.0149, 0.1945, 0.1933], ["O", "18b", 0.1329, 0.4643, 0.9755], ["O", "18b", 0.1812, 0.4801, 0.2496]], "relaxed_in": "r²SCAN+U (U = 1.4 eV on Ti and 2.7 eV on Mo)", "starting_structure": "a calculated one from the Materials Project"}, "values": {"filled_shells": {"Ti 3d": {"electrons_per_atom": 1.9, "centre_eV": -5.57, "lower_mark_eV": -8.9, "upper_mark_eV": -2.8}, "Mo 4d": {"electrons_per_atom": 4.0, "centre_eV": -2.81, "lower_mark_eV": -7.6, "upper_mark_eV": 0.0}, "P 3p": {"electrons_per_atom": 1.0, "centre_eV": -6.86, "lower_mark_eV": -7.9, "upper_mark_eV": -4.0}, "O 2p": {"electrons_per_atom": 5.0, "centre_eV": -4.63, "lower_mark_eV": -8.1, "upper_mark_eV": -2.3}}, "shares_within_0.3_eV_of_the_valence_band_top_percent": {"Mo 4d": 59, "O 2p": 34, "P 3p": 2, "Ti 3d": 1, "the rest": 3}, "shares_within_0.3_eV_of_the_conduction_band_bottom_percent": {"Ti 3d": 81, "O 2p": 14, "P 3p": 1, "the rest": 3}, "shares_of_the_highest_filled_state_percent": {"Mo 4d": 58, "O 2p": 36, "P 3p": 2, "Ti 3d": 1, "the rest": 3}, "shares_of_the_lowest_empty_state_percent": {"Ti 3d": 82, "O 2p": 11, "P 3p": 1, "Mo 4d": 1, "Ca 3d": 1, "the rest": 5}}, "ground_state": {"method": "r²SCAN+U", "program": "our DFT code", "energy_above_hull_meV_per_atom": 13, "magnetic_order": "antiferromagnetic"}, "run_times": {"this_property": ["Our DFT code, r²SCAN+U single point with density of states, 2 runs (36 atoms, 4×4×4 k-mesh, 8×8×8 k-mesh for the density of states, spin-polarised): 3.5 to 4.0 min each on 16 vCPUs (AMD EPYC).", "Of these, the runs added for the analysis of the shells (methods run: r²SCAN+U) used 55 vCPU-minutes.", "Of these, the runs added for the analysis of the band edges (methods run: r²SCAN+U) used 63 vCPU-minutes.", "A calculation may also rest on runs that weren't added for it."]}}